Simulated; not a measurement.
{"formula": "PdAu5Bi4", "space_group": "I4", "property": "Bader charges", "method": {"name": "r²SCAN, with Bader's analysis of the density", "program": "our DFT code", "known_error": "In our tests on over 100 crystals, our DFT code's and VASP's mean charges of an element differed by 0.01 e in the median, and by about 0.3 e at most, in perchlorates, where our DFT code's match a calculation with all the electrons."}, "notes": ["Sites are numbered by element in the order of the structure's list, and are given only where an element's atoms differ by 0.05 e or more.", "A Bader charge is not an oxidation state: in a salt it's usually smaller, and in an alloy it also counts how the atoms share the space.", "Our own script averages the atoms' charges, and gives any maximum of the density on a bond between two like atoms of a non-metal or metalloid to those atoms.", "Electrons between the atoms, as in an electride, count as an atom's unless the density has a maximum there.", "The values leave out spin–orbit coupling."], "values": {"mean_charges_e": {"Pd": -0.22, "Au": -0.45, "Bi": 0.61}, "charges_of_unlike_sites_e": {"Au1": -0.36, "Au2": -0.47}, "mean_basin_volumes_Å3": {"Pd": 17.5, "Au": 22.8, "Bi": 24.4}}, "structure": {"cell": {"a": 8.721, "c": 6.026}, "sites": [["Pd", "2a", 0, 0, 0], ["Au", "2a", 0, 0, 0.4736], ["Au", "8c", 0.0778, 0.7472, 0.7314], ["Bi", "8c", 0.0583, 0.7079, 0.2215]], "relaxed_in": "r²SCAN", "starting_structure": "a calculated one from the Alexandria database"}, "ground_state": {"method": "r²SCAN", "program": "our DFT code", "energy_above_hull_meV_per_atom": 47, "magnetic_order": "none"}, "run_times": {"this_property": ["Our DFT code, r²SCAN single point with Bader charges (10 atoms, 384 k-points): 61 s on 4 vCPUs (Intel Xeon)."]}}